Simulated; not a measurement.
{"material": "amorphous Hf₀.₇P₀.₃O₂.₁₅ on GaN", "family": "amorphous insulators on GaN and silicon carbide", "design": {"channel": "GaN", "host": "Hf", "guest": "P", "share": 0.3, "nitrogen": 0}, "what": "one periodic stack of amorphous Hf₀.₇P₀.₃O₂.₁₅ and GaN(0001), with two interfaces", "formula": "Ga120Hf24H18N120O82P10", "method": "Quenched from the melt with the learned potential PET-MAD, and partly relaxed in r²SCAN with the channel's inner planes held. The barriers use this stack's line-up, HSE06 edges for the channel, and dielectric-dependent PBE0 edges for the vibrating glass. The channel is two mirrored halves, whose backs are capped with hydrogen and face each other across a gap.", "check_against_measurements": {"summary": "Barriers for holes were compared with 18 photoemission values from three groups, mostly of simple oxides on GaN. A change of insulator within one group's values was 0.63 eV off, against 1.03 eV for predicting no change, but among the metal oxides alone it was hardly better than predicting no change. Barriers for electrons failed the same check (1.6 eV off, no better than no change), and oxynitrides, the interface's own dipole and the other properties are unchecked.", "properties": {"barrier for holes": {"bar": "missed, with an error in a change of 0.63 eV, where 0.5 was allowed and predicting no change gives 1.03", "least_change_taken_as_resolved": "0.65 eV"}}, "failed": {"barrier for electrons": "an error in a change of 1.63 eV, against a bar of 0.50 and 1.60 for predicting no change"}}, "known_limit": "Against 12 measured cases on GaN and SiC, ten of this method's conduction edges were within about 0.8 eV, as often high as low. MgO's was about 3 eV too low, and that of an oxide of Al and Ti 1.5 eV too high. So a change in the barrier for electrons between insulators was no better than predicting none.", "caveats": ["By our own rule, a cell is partly crystallised if its cations' strongest Bragg peak is over half a perfect crystal's. Glassy ones have 0.15 to 0.4 of it, and some lie between.", "The hybrid's gaps of these glasses can miss those of real films by about 2 eV either way. Silica's is 9.9 eV against a measured 8.9 (Afanas'ev and Stesmans, 2000), and MgO's barriers on GaN are 2.3 eV for holes and 0.1 for electrons, against a measured 1.2 and 2.8 (Supardan and colleagues, 2019)."], "against_photoemission": "This very pair wasn't compared. In the check's HfO₂ on GaN, the barrier for holes is 0.31 eV above the median of 2 series of measurements (whose values span 1.3 eV). This design may miss by another amount.", "quench_ps": 13.8, "partly_crystallised": false, "strongest_bragg_peak_of_the_cations": 0.323, "barriers_ev": {"electrons": 2.579, "holes": 1.484}, "r2scan_gap_at_one_k_point_ev": 2.373, "largest_force_left_ev_angstrom": 0.068, "structure_from_learned_potential": {"lattice_angstrom": [[9.567, 5.524, 0.0], [-9.567, 5.524, 0.0], [0.0, 0.0, 46.467]], "sites_fractional": [["Ga", 0.0066, 0.5128, 0.6072], ["Ga", 0.1785, 0.8395, 0.6025], ["Ga", 0.0103, 0.0072, 0.6029], ["Ga", 0.1716, 0.3376, 0.6029], ["Ga", 0.3379, 0.6707, 0.6023], ["Ga", 0.3423, 0.1748, 0.605], ["Ga", 0.5025, 0.5044, 0.6025], ["Ga", 0.6721, 0.8358, 0.5969], ["Ga", 0.5056, 0.0074, 0.6036], ["Ga", 0.67, 0.3467, 0.6064], ["Ga", 0.8449, 0.6742, 0.6024], ["Ga", 0.8453, 0.1755, 0.6069], ["N", 0.1724, 0.6715, 0.5892], ["N", 0.3412, 0.0071, 0.5894], ["N", 0.1752, 0.1725, 0.5892], ["N", 0.3352, 0.5045, 0.5895], ["N", 0.5071, 0.84, 0.5894], ["N", 0.505, 0.34, 0.5891], ["N", 0.676, 0.6725, 0.5884], ["N", 0.8392, 0.0062, 0.5906], ["N", 0.6757, 0.1757, 0.5937], ["N", 0.8385, 0.5044, 0.5901], ["N", 0.0119, 0.8421, 0.59], ["N", 0.0044, 0.3427, 0.5914], ["Ga", 0.166, 0.6662, 0.5479], ["Ga", 0.334, 0.0014, 0.5479], ["Ga", 0.1691, 0.1679, 0.5478], ["Ga", 0.3333, 0.5001, 0.5477], ["Ga", 0.4994, 0.8341, 0.547], ["Ga", 0.5006, 0.3335, 0.548], ["Ga", 0.6676, 0.6657, 0.5468], ["Ga", 0.8356, 0.0028, 0.5476], ["Ga", 0.6686, 0.169, 0.5494], ["Ga", 0.834, 0.4995, 0.5485], ["Ga", 0.0018, 0.8345, 0.5478], ["Ga", 0.0006, 0.3357, 0.549], ["N", 0.0, 0.5, 0.5342], ["N", 0.1667, 0.8333, 0.5342], ["N", 0.0, 0.0, 0.5342], ["N", 0.1667, 0.3333, 0.5342], ["N", 0.3333, 0.6667, 0.5342], ["N", 0.3333, 0.1667, 0.5342], ["N", 0.5, 0.5, 0.5342], ["N", 0.6667, 0.8333, 0.5342], ["N", 0.5, 0.0, 0.5342], ["N", 0.6667, 0.3333, 0.5342], ["N", 0.8333, 0.6667, 0.5342], ["N", 0.8333, 0.1667, 0.5342], ["Ga", 0.0, 0.5, 0.492], ["Ga", 0.1667, 0.8333, 0.492], ["Ga", 0.0, 0.0, 0.492], ["Ga", 0.1667, 0.3333, 0.492], ["Ga", 0.3333, 0.6667, 0.492], ["Ga", 0.3333, 0.1667, 0.492], ["Ga", 0.5, 0.5, 0.492], ["Ga", 0.6667, 0.8333, 0.492], ["Ga", 0.5, 0.0, 0.492], ["Ga", 0.6667, 0.3333, 0.492], ["Ga", 0.8333, 0.6667, 0.492], ["Ga", 0.8333, 0.1667, 0.492], ["N", 0.1667, 0.6667, 0.4783], ["N", 0.3333, 1.0, 0.4783], ["N", 0.1667, 0.1667, 0.4783], ["N", 0.3333, 0.5, 0.4783], ["N", 0.5, 0.8333, 0.4783], ["N", 0.5, 0.3333, 0.4783], ["N", 0.6667, 0.6667, 0.4783], ["N", 0.8333, 1.0, 0.4783], ["N", 0.6667, 0.1667, 0.4783], ["N", 0.8333, 0.5, 0.4783], ["N", 0.0, 0.8333, 0.4783], ["N", 1.0, 0.3333, 0.4783], ["Ga", 0.1667, 0.6667, 0.4361], ["Ga", 0.3333, 1.0, 0.4361], ["Ga", 0.1667, 0.1667, 0.4361], ["Ga", 0.3333, 0.5, 0.4361], ["Ga", 0.5, 0.8333, 0.4361], ["Ga", 0.5, 0.3333, 0.4361], ["Ga", 0.6667, 0.6667, 0.4361], ["Ga", 0.8333, 1.0, 0.4361], ["Ga", 0.6667, 0.1667, 0.4361], ["Ga", 0.8333, 0.5, 0.4361], ["Ga", 0.0, 0.8333, 0.4361], ["Ga", 1.0, 0.3333, 0.4361], ["N", 0.0, 0.5, 0.4224], ["N", 0.1667, 0.8333, 0.4224], ["N", 0.0, 0.0, 0.4224], ["N", 0.1667, 0.3333, 0.4224], ["N", 0.3333, 0.6667, 0.4224], ["N", 0.3333, 0.1667, 0.4224], ["N", 0.5, 0.5, 0.4224], ["N", 0.6667, 0.8333, 0.4224], ["N", 0.5, 0.0, 0.4224], ["N", 0.6667, 0.3333, 0.4224], ["N", 0.8333, 0.6667, 0.4224], ["N", 0.8333, 0.1667, 0.4224], ["Ga", 0.0, 0.5, 0.3802], ["Ga", 0.1667, 0.8333, 0.3802], ["Ga", 0.0, 0.0, 0.3802], ["Ga", 0.1667, 0.3333, 0.3802], ["Ga", 0.3333, 0.6667, 0.3802], ["Ga", 0.3333, 0.1667, 0.3802], ["Ga", 0.5, 0.5, 0.3802], ["Ga", 0.6667, 0.8333, 0.3802], ["Ga", 0.5, 0.0, 0.3802], ["Ga", 0.6667, 0.3333, 0.3802], ["Ga", 0.8333, 0.6667, 0.3802], ["Ga", 0.8333, 0.1667, 0.3802], ["N", 0.1667, 0.6667, 0.3665], ["N", 0.3333, 1.0, 0.3665], ["N", 0.1667, 0.1667, 0.3665], ["N", 0.3333, 0.5, 0.3665], ["N", 0.5, 0.8333, 0.3665], ["N", 0.5, 0.3333, 0.3665], ["N", 0.6667, 0.6667, 0.3665], ["N", 0.8333, 1.0, 0.3665], ["N", 0.6667, 0.1667, 0.3665], ["N", 0.8333, 0.5, 0.3665], ["N", 0.0, 0.8333, 0.3665], ["N", 1.0, 0.3333, 0.3665], ["H", 0.3333, 1.0, 0.3445], ["H", 0.1667, 0.1667, 0.3445], ["H", 0.3333, 0.5, 0.3445], ["H", 0.5, 0.8333, 0.3445], ["H", 0.6667, 0.6667, 0.3445], ["H", 0.6667, 0.1667, 0.3445], ["H", 0.8333, 0.5, 0.3445], ["H", 0.0, 0.8333, 0.3445], ["H", 1.0, 0.3333, 0.3445], ["Ga", 0.9965, 0.4919, 0.0014], ["Ga", 0.1608, 0.8316, 0.0013], ["Ga", 0.9979, 0.9991, 0.0004], ["Ga", 0.1661, 0.3285, 0.0011], ["Ga", 0.3275, 0.6669, 0.9987], ["Ga", 0.3312, 0.1644, 0.0008], ["Ga", 0.4986, 0.4977, 0.0022], ["Ga", 0.665, 0.8282, 0.9997], ["Ga", 0.492, 0.9968, 0.998], ["Ga", 0.6641, 0.3242, 0.9991], ["Ga", 0.8307, 0.6574, 0.9996], ["Ga", 0.8222, 0.1534, 0.9982], ["N", 0.1605, 0.6624, 0.0143], ["N", 0.33, 0.9992, 0.0144], ["N", 0.1668, 0.1648, 0.0146], ["N", 0.3314, 0.5005, 0.0136], ["N", 0.4973, 0.8307, 0.012], ["N", 0.5012, 0.3311, 0.0135], ["N", 0.6652, 0.6619, 0.0137], ["N", 0.8276, 0.9936, 0.0145], ["N", 0.6606, 0.1593, 0.0136], ["N", 0.8296, 0.4914, 0.0141], ["N", 0.991, 0.8283, 0.0138], ["N", 0.9951, 0.3218, 0.0127], ["Ga", 0.1662, 0.6663, 0.056], ["Ga", 0.3338, 0.0003, 0.056], ["Ga", 0.1668, 0.1662, 0.0563], ["Ga", 0.3331, 0.5008, 0.0559], ["Ga", 0.5, 0.8336, 0.0548], ["Ga", 0.5009, 0.3327, 0.0558], ["Ga", 0.6673, 0.6669, 0.0559], ["Ga", 0.8325, 0.9995, 0.0558], ["Ga", 0.6659, 0.1655, 0.0553], ["Ga", 0.8325, 0.4988, 0.0559], ["Ga", 0.9985, 0.8327, 0.0557], ["Ga", 0.9987, 0.3308, 0.0555], ["N", 0.0, 0.5, 0.0697], ["N", 0.1667, 0.8333, 0.0697], ["N", 0.0, 0.0, 0.0697], ["N", 0.1667, 0.3333, 0.0697], ["N", 0.3333, 0.6667, 0.0697], ["N", 0.3333, 0.1667, 0.0697], ["N", 0.5, 0.5, 0.0697], ["N", 0.6667, 0.8333, 0.0697], ["N", 0.5, 0.0, 0.0697], ["N", 0.6667, 0.3333, 0.0697], ["N", 0.8333, 0.6667, 0.0697], ["N", 0.8333, 0.1667, 0.0697], ["Ga", 0.0, 0.5, 0.1118], ["Ga", 0.1667, 0.8333, 0.1118], ["Ga", 0.0, 0.0, 0.1118], ["Ga", 0.1667, 0.3333, 0.1118], ["Ga", 0.3333, 0.6667, 0.1118], ["Ga", 0.3333, 0.1667, 0.1118], ["Ga", 0.5, 0.5, 0.1118], ["Ga", 0.6667, 0.8333, 0.1118], ["Ga", 0.5, 0.0, 0.1118], ["Ga", 0.6667, 0.3333, 0.1118], ["Ga", 0.8333, 0.6667, 0.1118], ["Ga", 0.8333, 0.1667, 0.1118], ["N", 0.1667, 0.6667, 0.1256], ["N", 0.3333, 1.0, 0.1256], ["N", 0.1667, 0.1667, 0.1256], ["N", 0.3333, 0.5, 0.1256], ["N", 0.5, 0.8333, 0.1256], ["N", 0.5, 0.3333, 0.1256], ["N", 0.6667, 0.6667, 0.1256], ["N", 0.8333, 1.0, 0.1256], ["N", 0.6667, 0.1667, 0.1256], ["N", 0.8333, 0.5, 0.1256], ["N", 0.0, 0.8333, 0.1256], ["N", 1.0, 0.3333, 0.1256], ["Ga", 0.1667, 0.6667, 0.1677], ["Ga", 0.3333, 1.0, 0.1677], ["Ga", 0.1667, 0.1667, 0.1677], ["Ga", 0.3333, 0.5, 0.1677], ["Ga", 0.5, 0.8333, 0.1677], ["Ga", 0.5, 0.3333, 0.1677], ["Ga", 0.6667, 0.6667, 0.1677], ["Ga", 0.8333, 1.0, 0.1677], ["Ga", 0.6667, 0.1667, 0.1677], ["Ga", 0.8333, 0.5, 0.1677], ["Ga", 0.0, 0.8333, 0.1677], ["Ga", 1.0, 0.3333, 0.1677], ["N", 0.0, 0.5, 0.1815], ["N", 0.1667, 0.8333, 0.1815], ["N", 0.0, 0.0, 0.1815], ["N", 0.1667, 0.3333, 0.1815], ["N", 0.3333, 0.6667, 0.1815], ["N", 0.3333, 0.1667, 0.1815], ["N", 0.5, 0.5, 0.1815], ["N", 0.6667, 0.8333, 0.1815], ["N", 0.5, 0.0, 0.1815], ["N", 0.6667, 0.3333, 0.1815], ["N", 0.8333, 0.6667, 0.1815], ["N", 0.8333, 0.1667, 0.1815], ["Ga", 0.0, 0.5, 0.2236], ["Ga", 0.1667, 0.8333, 0.2236], ["Ga", 0.0, 0.0, 0.2236], ["Ga", 0.1667, 0.3333, 0.2236], ["Ga", 0.3333, 0.6667, 0.2236], ["Ga", 0.3333, 0.1667, 0.2236], ["Ga", 0.5, 0.5, 0.2236], ["Ga", 0.6667, 0.8333, 0.2236], ["Ga", 0.5, 0.0, 0.2236], ["Ga", 0.6667, 0.3333, 0.2236], ["Ga", 0.8333, 0.6667, 0.2236], ["Ga", 0.8333, 0.1667, 0.2236], ["N", 0.1667, 0.6667, 0.2373], ["N", 0.3333, 1.0, 0.2373], ["N", 0.1667, 0.1667, 0.2373], ["N", 0.3333, 0.5, 0.2373], ["N", 0.5, 0.8333, 0.2373], ["N", 0.5, 0.3333, 0.2373], ["N", 0.6667, 0.6667, 0.2373], ["N", 0.8333, 1.0, 0.2373], ["N", 0.6667, 0.1667, 0.2373], ["N", 0.8333, 0.5, 0.2373], ["N", 0.0, 0.8333, 0.2373], ["N", 1.0, 0.3333, 0.2373], ["H", 0.3333, 1.0, 0.2593], ["H", 0.1667, 0.1667, 0.2593], ["H", 0.3333, 0.5, 0.2593], ["H", 0.5, 0.8333, 0.2593], ["H", 0.6667, 0.6667, 0.2593], ["H", 0.6667, 0.1667, 0.2593], ["H", 0.8333, 0.5, 0.2593], ["H", 0.0, 0.8333, 0.2593], ["H", 1.0, 0.3333, 0.2593], ["O", 0.164, 0.4765, 0.6957], ["O", 0.659, 0.3852, 0.6444], ["O", 0.988, 0.2379, 0.7658], ["Hf", 0.8524, 0.9399, 0.8245], ["O", 0.8511, 0.1031, 0.8433], ["O", 0.9983, 0.0509, 0.9635], ["O", 0.8333, 0.5975, 0.6931], ["O", 0.9362, 0.3738, 0.8543], ["Hf", 0.6158, 0.1048, 0.9293], ["O", 0.7955, 0.9779, 0.7762], ["P", 0.3462, 0.3497, 0.9491], ["O", 0.8139, 0.3034, 0.9095], ["Hf", 0.6801, 0.6516, 0.9334], ["O", 0.4499, 0.8873, 0.9122], ["Hf", 0.0901, 0.3175, 0.7212], ["O", 0.3083, 0.5858, 0.9035], ["Hf", 0.9117, 0.2032, 0.885], ["O", 0.1866, 0.9284, 0.9024], ["O", 0.3394, 0.22, 0.9616], ["P", 0.5288, 0.8713, 0.8241], ["O", 0.3516, 0.7122, 0.6411], ["O", 0.4078, 0.7865, 0.7507], ["O", 0.0863, 0.3493, 0.9066], ["O", 0.8946, 0.1704, 0.646], ["O", 0.8584, 0.6964, 0.6415], ["O", 0.8618, 0.8133, 0.921], ["Hf", 0.3732, 0.4034, 0.763], ["O", 0.0237, 0.039, 0.6419], ["O", 0.8377, 0.3136, 0.8071], ["O", 0.6505, 0.1226, 0.7419], ["O", 0.3518, 0.3499, 0.9164], ["O", 0.3538, 0.3348, 0.8027], ["P", 0.9512, 0.0839, 0.7686], ["Hf", 0.2771, 0.6305, 0.7836], ["Hf", 0.6022, 0.9421, 0.7572], ["O", 0.0179, 0.0915, 0.7991], ["O", 0.5696, 0.424, 0.6956], ["O", 0.982, 0.4569, 0.9617], ["Hf", 0.4706, 0.7579, 0.8865], ["O", 0.6948, 0.7574, 0.6792], ["O", 0.4796, 0.9767, 0.6437], ["O", 0.8789, 0.2387, 0.714], ["O", 0.6549, 0.2006, 0.6915], ["O", 0.8008, 0.6018, 0.9607], ["Hf", 0.6724, 0.5656, 0.663], ["Hf", 0.7222, 0.5276, 0.7311], ["O", 0.4419, 0.5863, 0.7881], ["Hf", 0.2666, 0.405, 0.8811], ["O", 0.1458, 0.8928, 0.744], ["P", 0.7413, 0.236, 0.719], ["O", 0.2324, 0.2614, 0.734], ["O", 0.2437, 0.4996, 0.7476], ["Hf", 0.0063, 0.7025, 0.6712], ["Hf", 0.4691, 0.504, 0.826], ["O", 0.6008, 0.7059, 0.9008], ["O", 0.6602, 0.5435, 0.8442], ["Hf", 0.5004, 0.2362, 0.6761], ["O", 0.0176, 0.567, 0.6442], ["Hf", 0.1548, 0.519, 0.9346], ["P", 0.8203, 0.6398, 0.84], ["O", 0.8945, 0.6983, 0.8681], ["P", 0.6286, 0.7531, 0.708], ["O", 0.7708, 0.3738, 0.7323], ["Hf", 0.0081, 0.9029, 0.8899], ["Hf", 0.8434, 0.986, 0.9375], ["O", 0.066, 0.8939, 0.6866], ["O", 0.629, 0.808, 0.825], ["O", 0.4678, 0.6595, 0.7044], ["O", 0.3842, 0.5746, 0.8539], ["O", 0.8411, 0.7429, 0.8164], ["O", 0.6617, 0.8975, 0.7192], ["O", 0.5822, 0.983, 0.8005], ["O", 0.8726, 0.5378, 0.8277], ["O", 0.6871, 0.8062, 0.96], ["Hf", 0.8264, 0.4505, 0.9364], ["O", 0.0973, 0.6472, 0.9196], ["O", 0.222, 0.368, 0.96], ["O", 0.0605, 0.1713, 0.6873], ["O", 0.9926, 0.9581, 0.8507], ["O", 0.5213, 0.1799, 0.9034], ["O", 0.2937, 0.6711, 0.96], ["O", 0.9793, 0.0689, 0.9018], ["O", 0.1587, 0.8607, 0.9636], ["O", 0.1502, 0.468, 0.8065], ["O", 0.7377, 0.0431, 0.9059], ["O", 0.6878, 0.4893, 0.9099], ["O", 0.5224, 0.913, 0.855], ["O", 0.3766, 0.1813, 0.6427], ["Hf", 0.0109, 0.2838, 0.8181], ["P", 0.0711, 0.7324, 0.7446], ["O", 0.9145, 0.6657, 0.7497], ["O", 0.4859, 0.4857, 0.9594], ["O", 0.6765, 0.688, 0.7311], ["O", 0.6834, 0.3133, 0.8493], ["O", 0.1134, 0.2867, 0.854], ["Hf", 0.2905, 0.6552, 0.7139], ["Hf", 0.5693, 0.3416, 0.8809], ["Hf", 0.1568, 0.0388, 0.7148], ["O", 0.5552, 0.4299, 0.7564], ["O", 0.3781, 0.7656, 0.8155], ["O", 0.1565, 0.3061, 0.6421], ["O", 0.5198, 0.5496, 0.6395], ["O", 0.2161, 0.8427, 0.6432], ["O", 0.4625, 0.0032, 0.9592], ["Hf", 0.2567, 0.8459, 0.9313], ["O", 0.102, 0.6813, 0.7152], ["O", 0.7678, 0.1003, 0.96], ["O", 0.6758, 0.3002, 0.9588], ["O", 0.1353, 0.6832, 0.7679], ["P", 0.032, 0.172, 0.6546], ["P", 0.8256, 0.3788, 0.8348], ["P", 0.3501, 0.8397, 0.6539], ["O", 0.9938, 0.0326, 0.7429], ["O", 0.3503, 0.1229, 0.7034], ["O", 0.344, 0.8254, 0.6863], ["O", 0.4128, 0.3563, 0.8624]]}, "structure_after_r2scan": {"lattice_angstrom": [[9.567, 5.524, 0.0], [-9.567, 5.524, 0.0], [0.0, 0.0, 46.467]], "sites_fractional": [["Ga", 0.0031, 0.5101, 0.6078], ["Ga", 0.1746, 0.8367, 0.6028], ["Ga", 0.007, 0.0047, 0.603], ["Ga", 0.1685, 0.3345, 0.6035], ["Ga", 0.3343, 0.6672, 0.6023], ["Ga", 0.3386, 0.1716, 0.6049], ["Ga", 0.4994, 0.5016, 0.6025], ["Ga", 0.6696, 0.8337, 0.5973], ["Ga", 0.5014, 0.0031, 0.6044], ["Ga", 0.6662, 0.3438, 0.6071], ["Ga", 0.8407, 0.6712, 0.6031], ["Ga", 0.8418, 0.1728, 0.6069], ["N", 0.169, 0.6689, 0.5893], ["N", 0.3383, 0.004, 0.5896], ["N", 0.172, 0.1702, 0.5893], ["N", 0.3315, 0.5012, 0.5896], ["N", 0.5039, 0.8372, 0.5897], ["N", 0.502, 0.3371, 0.5892], ["N", 0.6731, 0.6701, 0.5886], ["N", 0.8366, 0.0042, 0.5905], ["N", 0.6717, 0.1722, 0.5941], ["N", 0.8351, 0.502, 0.5905], ["N", 0.008, 0.839, 0.5904], ["N", 0.0019, 0.3404, 0.5917], ["Ga", 0.1654, 0.6659, 0.548], ["Ga", 0.3337, 0.001, 0.548], ["Ga", 0.1687, 0.1678, 0.548], ["Ga", 0.3325, 0.4995, 0.5478], ["Ga", 0.4991, 0.834, 0.5472], ["Ga", 0.5004, 0.3331, 0.5481], ["Ga", 0.6676, 0.6655, 0.5469], ["Ga", 0.8353, 0.0025, 0.5477], ["Ga", 0.6679, 0.1686, 0.5497], ["Ga", 0.8336, 0.4992, 0.5489], ["Ga", 0.0013, 0.834, 0.548], ["Ga", 0.0004, 0.3356, 0.5492], ["N", 0.0, 0.5, 0.5342], ["N", 0.1667, 0.8333, 0.5342], ["N", 0.0, 0.0, 0.5342], ["N", 0.1667, 0.3333, 0.5342], ["N", 0.3333, 0.6667, 0.5342], ["N", 0.3333, 0.1667, 0.5342], ["N", 0.5, 0.5, 0.5342], ["N", 0.6667, 0.8333, 0.5342], ["N", 0.5, 0.0, 0.5342], ["N", 0.6667, 0.3333, 0.5342], ["N", 0.8333, 0.6667, 0.5342], ["N", 0.8333, 0.1667, 0.5342], ["Ga", 0.0, 0.5, 0.492], ["Ga", 0.1667, 0.8333, 0.492], ["Ga", 0.0, 0.0, 0.492], ["Ga", 0.1667, 0.3333, 0.492], ["Ga", 0.3333, 0.6667, 0.492], ["Ga", 0.3333, 0.1667, 0.492], ["Ga", 0.5, 0.5, 0.492], ["Ga", 0.6667, 0.8333, 0.492], ["Ga", 0.5, 0.0, 0.492], ["Ga", 0.6667, 0.3333, 0.492], ["Ga", 0.8333, 0.6667, 0.492], ["Ga", 0.8333, 0.1667, 0.492], ["N", 0.1667, 0.6667, 0.4783], ["N", 0.3333, 1.0, 0.4783], ["N", 0.1667, 0.1667, 0.4783], ["N", 0.3333, 0.5, 0.4783], ["N", 0.5, 0.8333, 0.4783], ["N", 0.5, 0.3333, 0.4783], ["N", 0.6667, 0.6667, 0.4783], ["N", 0.8333, 1.0, 0.4783], ["N", 0.6667, 0.1667, 0.4783], ["N", 0.8333, 0.5, 0.4783], ["N", 0.0, 0.8333, 0.4783], ["N", 1.0, 0.3333, 0.4783], ["Ga", 0.1667, 0.6667, 0.4361], ["Ga", 0.3333, 1.0, 0.4361], ["Ga", 0.1667, 0.1667, 0.4361], ["Ga", 0.3333, 0.5, 0.4361], ["Ga", 0.5, 0.8333, 0.4361], ["Ga", 0.5, 0.3333, 0.4361], ["Ga", 0.6667, 0.6667, 0.4361], ["Ga", 0.8333, 1.0, 0.4361], ["Ga", 0.6667, 0.1667, 0.4361], ["Ga", 0.8333, 0.5, 0.4361], ["Ga", 0.0, 0.8333, 0.4361], ["Ga", 1.0, 0.3333, 0.4361], ["N", 0.0, 0.5, 0.4224], ["N", 0.1667, 0.8333, 0.4224], ["N", 0.0, 0.0, 0.4224], ["N", 0.1667, 0.3333, 0.4224], ["N", 0.3333, 0.6667, 0.4224], ["N", 0.3333, 0.1667, 0.4224], ["N", 0.5, 0.5, 0.4224], ["N", 0.6667, 0.8333, 0.4224], ["N", 0.5, 0.0, 0.4224], ["N", 0.6667, 0.3333, 0.4224], ["N", 0.8333, 0.6667, 0.4224], ["N", 0.8333, 0.1667, 0.4224], ["Ga", 0.0, 0.5, 0.3802], ["Ga", 0.1667, 0.8333, 0.3802], ["Ga", 0.0, 0.0, 0.3802], ["Ga", 0.1667, 0.3333, 0.3802], ["Ga", 0.3333, 0.6667, 0.3802], ["Ga", 0.3333, 0.1667, 0.3802], ["Ga", 0.5, 0.5, 0.3802], ["Ga", 0.6667, 0.8333, 0.3802], ["Ga", 0.5, 0.0, 0.3802], ["Ga", 0.6667, 0.3333, 0.3802], ["Ga", 0.8333, 0.6667, 0.3802], ["Ga", 0.8333, 0.1667, 0.3802], ["N", 0.1667, 0.6667, 0.3665], ["N", 0.3333, 1.0, 0.3665], ["N", 0.1667, 0.1667, 0.3665], ["N", 0.3333, 0.5, 0.3665], ["N", 0.5, 0.8333, 0.3665], ["N", 0.5, 0.3333, 0.3665], ["N", 0.6667, 0.6667, 0.3665], ["N", 0.8333, 1.0, 0.3665], ["N", 0.6667, 0.1667, 0.3665], ["N", 0.8333, 0.5, 0.3665], ["N", 0.0, 0.8333, 0.3665], ["N", 1.0, 0.3333, 0.3665], ["H", 0.3333, 1.0, 0.3445], ["H", 0.1667, 0.1667, 0.3445], ["H", 0.3333, 0.5, 0.3445], ["H", 0.5, 0.8333, 0.3445], ["H", 0.6667, 0.6667, 0.3445], ["H", 0.6667, 0.1667, 0.3445], ["H", 0.8333, 0.5, 0.3445], ["H", 0.0, 0.8333, 0.3445], ["H", 1.0, 0.3333, 0.3445], ["Ga", 0.999, 0.4991, 0.9987], ["Ga", 0.1639, 0.8314, 0.9985], ["Ga", 0.9984, 0.0, 0.0007], ["Ga", 0.167, 0.3292, 0.0001], ["Ga", 0.3295, 0.6639, 0.0011], ["Ga", 0.3314, 0.1647, 0.0017], ["Ga", 0.4975, 0.4967, 0.0016], ["Ga", 0.6648, 0.8298, 0.9995], ["Ga", 0.4926, 0.9987, 0.999], ["Ga", 0.6639, 0.3253, 0.0011], ["Ga", 0.8282, 0.6596, 0.9987], ["Ga", 0.8232, 0.1553, 0.9991], ["N", 0.1614, 0.6642, 0.014], ["N", 0.3276, 0.9977, 0.0143], ["N", 0.1661, 0.1658, 0.0149], ["N", 0.3316, 0.4966, 0.0145], ["N", 0.4986, 0.8329, 0.0126], ["N", 0.5009, 0.3319, 0.0141], ["N", 0.6635, 0.6624, 0.0135], ["N", 0.8286, 0.9946, 0.0146], ["N", 0.6618, 0.1603, 0.0145], ["N", 0.8318, 0.4951, 0.0134], ["N", 0.9943, 0.8284, 0.0124], ["N", 0.9967, 0.328, 0.011], ["Ga", 0.1655, 0.6667, 0.0556], ["Ga", 0.3325, 0.9993, 0.0559], ["Ga", 0.1665, 0.1666, 0.0563], ["Ga", 0.3331, 0.4996, 0.0562], ["Ga", 0.5005, 0.8341, 0.0552], ["Ga", 0.5005, 0.3332, 0.0562], ["Ga", 0.6669, 0.6667, 0.0557], ["Ga", 0.8325, 0.9993, 0.0559], ["Ga", 0.6659, 0.1653, 0.0559], ["Ga", 0.8336, 0.4998, 0.0555], ["Ga", 0.9994, 0.8325, 0.0549], ["Ga", 0.9993, 0.3326, 0.0548], ["N", 0.0, 0.5, 0.0697], ["N", 0.1667, 0.8333, 0.0697], ["N", 0.0, 0.0, 0.0697], ["N", 0.1667, 0.3333, 0.0697], ["N", 0.3333, 0.6667, 0.0697], ["N", 0.3333, 0.1667, 0.0697], ["N", 0.5, 0.5, 0.0697], ["N", 0.6667, 0.8333, 0.0697], ["N", 0.5, 0.0, 0.0697], ["N", 0.6667, 0.3333, 0.0697], ["N", 0.8333, 0.6667, 0.0697], ["N", 0.8333, 0.1667, 0.0697], ["Ga", 0.0, 0.5, 0.1118], ["Ga", 0.1667, 0.8333, 0.1118], ["Ga", 0.0, 0.0, 0.1118], ["Ga", 0.1667, 0.3333, 0.1118], ["Ga", 0.3333, 0.6667, 0.1118], ["Ga", 0.3333, 0.1667, 0.1118], ["Ga", 0.5, 0.5, 0.1118], ["Ga", 0.6667, 0.8333, 0.1118], ["Ga", 0.5, 0.0, 0.1118], ["Ga", 0.6667, 0.3333, 0.1118], ["Ga", 0.8333, 0.6667, 0.1118], ["Ga", 0.8333, 0.1667, 0.1118], ["N", 0.1667, 0.6667, 0.1256], ["N", 0.3333, 1.0, 0.1256], ["N", 0.1667, 0.1667, 0.1256], ["N", 0.3333, 0.5, 0.1256], ["N", 0.5, 0.8333, 0.1256], ["N", 0.5, 0.3333, 0.1256], ["N", 0.6667, 0.6667, 0.1256], ["N", 0.8333, 1.0, 0.1256], ["N", 0.6667, 0.1667, 0.1256], ["N", 0.8333, 0.5, 0.1256], ["N", 0.0, 0.8333, 0.1256], ["N", 1.0, 0.3333, 0.1256], ["Ga", 0.1667, 0.6667, 0.1677], ["Ga", 0.3333, 1.0, 0.1677], ["Ga", 0.1667, 0.1667, 0.1677], ["Ga", 0.3333, 0.5, 0.1677], ["Ga", 0.5, 0.8333, 0.1677], ["Ga", 0.5, 0.3333, 0.1677], ["Ga", 0.6667, 0.6667, 0.1677], ["Ga", 0.8333, 1.0, 0.1677], ["Ga", 0.6667, 0.1667, 0.1677], ["Ga", 0.8333, 0.5, 0.1677], ["Ga", 0.0, 0.8333, 0.1677], ["Ga", 1.0, 0.3333, 0.1677], ["N", 0.0, 0.5, 0.1815], ["N", 0.1667, 0.8333, 0.1815], ["N", 0.0, 0.0, 0.1815], ["N", 0.1667, 0.3333, 0.1815], ["N", 0.3333, 0.6667, 0.1815], ["N", 0.3333, 0.1667, 0.1815], ["N", 0.5, 0.5, 0.1815], ["N", 0.6667, 0.8333, 0.1815], ["N", 0.5, 0.0, 0.1815], ["N", 0.6667, 0.3333, 0.1815], ["N", 0.8333, 0.6667, 0.1815], ["N", 0.8333, 0.1667, 0.1815], ["Ga", 0.0, 0.5, 0.2236], ["Ga", 0.1667, 0.8333, 0.2236], ["Ga", 0.0, 0.0, 0.2236], ["Ga", 0.1667, 0.3333, 0.2236], ["Ga", 0.3333, 0.6667, 0.2236], ["Ga", 0.3333, 0.1667, 0.2236], ["Ga", 0.5, 0.5, 0.2236], ["Ga", 0.6667, 0.8333, 0.2236], ["Ga", 0.5, 0.0, 0.2236], ["Ga", 0.6667, 0.3333, 0.2236], ["Ga", 0.8333, 0.6667, 0.2236], ["Ga", 0.8333, 0.1667, 0.2236], ["N", 0.1667, 0.6667, 0.2373], ["N", 0.3333, 1.0, 0.2373], ["N", 0.1667, 0.1667, 0.2373], ["N", 0.3333, 0.5, 0.2373], ["N", 0.5, 0.8333, 0.2373], ["N", 0.5, 0.3333, 0.2373], ["N", 0.6667, 0.6667, 0.2373], ["N", 0.8333, 1.0, 0.2373], ["N", 0.6667, 0.1667, 0.2373], ["N", 0.8333, 0.5, 0.2373], ["N", 0.0, 0.8333, 0.2373], ["N", 1.0, 0.3333, 0.2373], ["H", 0.3333, 1.0, 0.2593], ["H", 0.1667, 0.1667, 0.2593], ["H", 0.3333, 0.5, 0.2593], ["H", 0.5, 0.8333, 0.2593], ["H", 0.6667, 0.6667, 0.2593], ["H", 0.6667, 0.1667, 0.2593], ["H", 0.8333, 0.5, 0.2593], ["H", 0.0, 0.8333, 0.2593], ["H", 1.0, 0.3333, 0.2593], ["O", 0.1384, 0.4602, 0.6964], ["O", 0.6471, 0.3778, 0.6451], ["O", 0.9511, 0.2237, 0.7671], ["Hf", 0.8188, 0.9255, 0.8246], ["O", 0.8224, 0.0889, 0.8441], ["O", 0.9994, 0.0427, 0.9633], ["O", 0.8193, 0.5893, 0.694], ["O", 0.9031, 0.3627, 0.8552], ["Hf", 0.6292, 0.1149, 0.9308], ["O", 0.7641, 0.9611, 0.7769], ["P", 0.3413, 0.3367, 0.949], ["O", 0.7888, 0.3039, 0.91], ["Hf", 0.6627, 0.657, 0.9312], ["O", 0.4816, 0.913, 0.9153], ["Hf", 0.0648, 0.3031, 0.7227], ["O", 0.3291, 0.5501, 0.9101], ["Hf", 0.9049, 0.2096, 0.885], ["O", 0.1826, 0.9509, 0.8998], ["O", 0.3391, 0.2098, 0.9625], ["P", 0.4926, 0.8458, 0.826], ["O", 0.3393, 0.7015, 0.6413], ["O", 0.3765, 0.7698, 0.7516], ["O", 0.0708, 0.3631, 0.9071], ["O", 0.8876, 0.1666, 0.6463], ["O", 0.848, 0.6905, 0.6423], ["O", 0.8511, 0.8129, 0.9194], ["Hf", 0.3536, 0.3937, 0.7646], ["O", 0.015, 0.0332, 0.6421], ["O", 0.7936, 0.2922, 0.8093], ["O", 0.6254, 0.1075, 0.7428], ["O", 0.3454, 0.323, 0.9164], ["O", 0.3397, 0.3313, 0.8044], ["P", 0.9189, 0.0708, 0.769], ["Hf", 0.2441, 0.6144, 0.7845], ["Hf", 0.5694, 0.9255, 0.7585], ["O", 0.9863, 0.0773, 0.7992], ["O", 0.5549, 0.4166, 0.696], ["O", 0.9885, 0.4981, 0.9573], ["Hf", 0.4306, 0.7471, 0.8911], ["O", 0.6717, 0.7429, 0.6813], ["O", 0.4681, 0.9655, 0.6444], ["O", 0.8523, 0.2172, 0.7141], ["O", 0.6279, 0.1814, 0.6921], ["O", 0.7873, 0.6073, 0.9601], ["Hf", 0.6614, 0.5589, 0.6636], ["Hf", 0.7019, 0.513, 0.7319], ["O", 0.4139, 0.5758, 0.7886], ["Hf", 0.2455, 0.3847, 0.8822], ["O", 0.1176, 0.8843, 0.7453], ["P", 0.7168, 0.2178, 0.7194], ["O", 0.2071, 0.2489, 0.7363], ["O", 0.2104, 0.4843, 0.7486], ["Hf", 0.9935, 0.6933, 0.6724], ["Hf", 0.4471, 0.503, 0.8276], ["O", 0.5918, 0.7267, 0.9003], ["O", 0.6322, 0.5381, 0.8487], ["Hf", 0.4808, 0.2276, 0.677], ["O", 0.0073, 0.5596, 0.645], ["Hf", 0.173, 0.5473, 0.933], ["P", 0.7906, 0.6279, 0.8422], ["O", 0.8777, 0.6908, 0.869], ["P", 0.6054, 0.7353, 0.7102], ["O", 0.7495, 0.3577, 0.732], ["Hf", 0.9973, 0.9069, 0.888], ["Hf", 0.8468, 0.9884, 0.9372], ["O", 0.0524, 0.8846, 0.6872], ["O", 0.5913, 0.7806, 0.8266], ["O", 0.4448, 0.6369, 0.7073], ["O", 0.3456, 0.5532, 0.8558], ["O", 0.8071, 0.7272, 0.8182], ["O", 0.6321, 0.8776, 0.7215], ["O", 0.5497, 0.9584, 0.8025], ["O", 0.832, 0.5189, 0.8292], ["O", 0.6825, 0.8092, 0.9598], ["Hf", 0.8028, 0.4516, 0.9372], ["O", 0.2292, 0.7182, 0.9093], ["O", 0.2149, 0.3503, 0.9594], ["O", 0.0467, 0.1617, 0.6878], ["O", 0.966, 0.9494, 0.8495], ["O", 0.485, 0.1555, 0.9086], ["O", 0.3029, 0.6428, 0.9632], ["O", 0.9838, 0.0769, 0.9018], ["O", 0.1735, 0.8417, 0.9598], ["O", 0.1156, 0.4507, 0.8068], ["O", 0.7479, 0.0544, 0.9074], ["O", 0.6586, 0.4799, 0.9112], ["O", 0.4869, 0.8886, 0.8568], ["O", 0.3629, 0.1727, 0.6429], ["Hf", 0.9741, 0.2685, 0.8184], ["P", 0.0492, 0.7243, 0.7463], ["O", 0.8917, 0.6514, 0.7507], ["O", 0.4786, 0.476, 0.9591], ["O", 0.6596, 0.6753, 0.733], ["O", 0.6478, 0.2987, 0.8532], ["O", 0.0821, 0.2775, 0.8548], ["Hf", 0.2676, 0.6386, 0.7144], ["Hf", 0.5285, 0.3195, 0.8854], ["Hf", 0.1339, 0.0304, 0.7154], ["O", 0.5337, 0.4165, 0.757], ["O", 0.3415, 0.7431, 0.8175], ["O", 0.15, 0.2998, 0.6429], ["O", 0.5114, 0.5457, 0.6394], ["O", 0.205, 0.8345, 0.6435], ["O", 0.4691, 0.0228, 0.9609], ["Hf", 0.3008, 0.9189, 0.9275], ["O", 0.0863, 0.674, 0.7174], ["O", 0.7726, 0.1048, 0.961], ["O", 0.6739, 0.3026, 0.9612], ["O", 0.111, 0.6799, 0.7709], ["P", 0.0236, 0.1661, 0.6549], ["P", 0.7855, 0.3611, 0.8368], ["P", 0.3373, 0.8285, 0.6541], ["O", 0.964, 0.0263, 0.7426], ["O", 0.3281, 0.1175, 0.704], ["O", 0.3263, 0.8098, 0.6864], ["O", 0.3861, 0.3391, 0.8626]]}, "definitions": "The barrier for holes is the channel's valence edge less the insulator's, and that for electrons is the insulator's conduction edge less the channel's. By our own rule, the glass's valence edge passes over one filled level for every 20 anions, which in oxides usually puts it 0.2 to 0.7 eV under the highest, and with nitrogen can put it further. Its conduction edge passes over up to as many empty levels that are spread over fewer than ten atoms.", "run_times": ["r²SCAN and HSE06 on the channel's crystal (4 atoms): 11 s on 16 vCPUs (Intel Xeon).", "melt, quench and vibrations of the glass with PET-MAD, 6 runs (104 atoms): 1,582 to 1,997 s each on 4 vCPUs (AMD EPYC).", "r²SCAN relaxation of the glass in the DFT code, 6 runs (104 atoms): 281 to 667 s each on 16 vCPUs (AMD EPYC, Intel Xeon).", "levels of the glass in the DFT code, once with HSE06 and twice with dielectric-dependent PBE0, 6 runs (104 atoms): 395 to 1,050 s each on 16 vCPUs (AMD EPYC, Intel Xeon).", "melt and quench of the insulator on the channel with PET-MAD, 10 runs (284 atoms): 604 to 2,083 s each on 16 vCPUs (AMD EPYC, Intel Xeon).", "r²SCAN relaxation of the stack in the DFT code, 10 runs (374 atoms): 382 to 933 s each on 16 vCPUs (AMD EPYC, Intel Xeon)."]}